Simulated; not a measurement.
{"formula": "Li4MnFe3O8", "space_group": "C2/m", "property": "refractive index and optical absorption", "method": {"name": "r²SCAN+U by independent particles, moved to HSE06's gap, without excitons, local fields, phonons or spin–orbit coupling", "program": "dft", "known_error": "We have no test on magnets, and in our tests on 54 other crystals with direct gaps over 1.2 eV, it missed the refractive index measured below the gap by 3% on average."}, "notes": ["In a magnet one shift for all transitions is crude, and those within an ion's own shell, which colour many such crystals, are missing.", "The onsets share the error of HSE06's gap. In our tests on 44 magnetic insulators of 3d metals, HSE06 missed the measured gap, mostly an edge of absorption, by 0.7 eV on average, and was usually too wide.", "The remaining notes are on the crystal's structure and ground state.", "In our tests on oxides, the gap in r²SCAN with a U missed measured ones by 0.5 eV on average, and was about as often too wide as too narrow.", "r²SCAN+U can choose the wrong magnetic order, or give one to a crystal that really has none."], "structure": {"cell": {"a": 10.353, "b": 5.839, "c": 5.858, "beta": 124.31}, "sites": [["Li", "2a", 0, 0, 0], ["Li", "2b", 0, 0.5, 0], ["Li", "4f", 0.25, 0.25, 0.5], ["Mn", "2c", 0, 0, 0.5], ["Fe", "2d", 0, 0.5, 0.5], ["Fe", "4e", 0.25, 0.25, 0], ["O", "4i", 0.2577, 0, 0.7735], ["O", "4i", 0.2603, 0, 0.2517], ["O", "8j", 0.0078, 0.2401, 0.7386]], "relaxed_in": "r²SCAN+U (U = 1.7 eV on Mn and 2.5 eV on Fe)", "starting_structure": "a calculated one from the Materials Project"}, "values": {"refractive_index_at_long_wavelengths": 2.12, "electronic_permittivity": 4.49, "refractive_index_at_589_nm": 2.28, "refractive_index_at_589_nm_by_polarisation": {"at 7° from a": 2.02, "nearly perpendicular to the ab plane": 2.36, "along b": 2.45}, "birefringence_at_long_wavelengths": 0.278, "birefringence_at_589_nm": 0.432, "abbe_number": null, "onset_of_direct_absorption_at_1_per_μm_eV": 2.33, "onset_above_band_gap_eV": 0.1, "onset_of_direct_absorption_at_10_per_μm_eV": 2.82, "direct_absorption_at_589_nm_per_μm": 0, "efficiency_of_an_ideal_solar_cell_0.5_μm_thick_by_direct_absorption_percent": 15.0}, "ground_state": {"method": "r²SCAN+U", "program": "dft", "energy_above_hull_meV_per_atom": 33, "magnetic_order": "antiferromagnetic"}, "notes_on_the_results": {"notes": ["Every transition is moved up by 1.06 eV, which makes the least direct gap 2.31 eV, as in HSE06. The band gap in HSE06 is 2.22 eV, and without phonons nothing is absorbed between the two. The calculated cell, of 32 atoms, is nearly 8 copies of a smaller one, whose bands it folds together, so the least direct gap here may be an indirect gap of that smaller cell.", "The transition across r²SCAN+U's least direct gap is forbidden or nearly so: its Kane energy 2|p|²/m is under 0.01 eV. The first transition at that point whose mean Kane energy is 1 eV or more lies 2.91 eV higher.", "Some polarisation reaches 1 per μm at 2.31 eV, and at 3.23 eV all of them do, a spread of 0.92 eV. The first polarisation lies at 48° from c and the last at 17° from a, 60° apart.", "Up to 9 eV, the mean ε₂, smoothed by 0.1 eV, has peaks of 1.5 at 2.8 eV, 2.6 at 4.2 eV and 5.9 at 6.0 eV.", "The mean index rises by 0.1455 from 656 to 486 nm, for an Abbe number of 8.8, which doesn't count, since the crystal absorbs at or near those wavelengths.", "Sunlight (AM1.5G) offers 10.2 mA/cm² above the band gap of 2.22 eV, of which a film 500 nm thick on a mirror, with no reflection at its front, absorbs 8.5 by direct transitions. With only the radiative loss of a perfect absorber with that gap, a film's efficiency would be 15.0%."]}, "run_times": {"this_property": ["HSE06 single point with band energies (32 atoms, 24 k-points, bands at 4 k-points, spin-polarised): 69 s on 16 vCPUs (Intel Xeon 6975P-C).", "r²SCAN+U single point with independent-particle optics (32 atoms, 160 k-points, 40-point k-mesh for the optics, 237 bands, k·p interpolation between the k-points, spin-polarised): 1.8 min on 16 vCPUs (Intel Xeon).", "r²SCAN+U single point with independent-particle optics (32 atoms, 160 k-points, 1 k-point for the optics, 79 empty bands, spin-polarised): 87 s on 16 vCPUs (Intel Xeon).", "Together these used 70 vCPU-minutes."]}}